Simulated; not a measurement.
{"formula": "MgTiO3", "space_group": "R-3", "property": "the elastic constants, and the bulk, shear and Young's moduli, in a hybrid", "method": {"name": "small strains in a hybrid, starting from the crystal as relaxed in HSEsol", "program": "dft", "run_in": "HSEsol", "as_run": ["The DFT code strained the relaxed crystal in HSEsol. Its stresses are corrected for a coarse k-mesh by runs of r²SCAN."], "in_general": "The crystal is strained slightly along each independent direction, in the hybrid that relaxed it and its own magnetic order. Each cell's atoms are relaxed on a coarse k-mesh, and r²SCAN's change of stress on a fine one corrects for that, except in a magnetic or correlated insulator, or where a strain nearly closes r²SCAN's gap. The moduli are Hill's means at 0 K. The DFT code relaxes the crystal and each strained cell's atoms, and gives the stresses. Our own scripts combine them and fit the constants."}, "notes": ["The DFT code strained the relaxed crystal in HSEsol. Its stresses are corrected for a coarse k-mesh by runs of r²SCAN."], "values": {"bulk_modulus_in_GPa": 189, "shear_modulus_in_GPa": 99, "Young's_modulus_in_GPa": 254}, "structure": {"cell": {"a": 5.012, "c": 13.755}, "sites": [["Mg", "6c", 0, 0, 0.1447], ["Ti", "6c", 0, 0, 0.355], ["O", "18f", 0.0181, 0.3731, 0.9204]], "relaxed_in": "HSEsol", "starting_structure": "a measured one from the Crystallography Open Database"}, "notes_on_the_results": {"notes": ["Elastic constants in GPa (atoms relaxed under strains of about 1%, x along a and y in the plane of a and b): C₁₁ = 365, C₁₂ = 157, C₁₃ = 97.0, C₃₃ = 295, C₄₄ = 89.3, C₁₄ = 15.7, C₁₅ = 5.5.", "A polycrystal, by Hill's mean: bulk modulus 189 GPa, shear modulus 99.3 GPa, Young's modulus 254 GPa, Poisson's ratio 0.28.", "Held at the hybrid's lattice and not its own, and with its atoms relaxed, r²SCAN gives a bulk modulus of 200 GPa and a shear modulus of 100 GPa."]}, "run_times": {"this_calculation": ["r²SCAN relaxation in a fixed cell for the elastic constants, 5 runs (10 atoms, 6×6×6 k-mesh): from 14 s (6 steps) to 39 s (5 steps) on 16 vCPUs, summing to 2.1 min.", "HSEsol relaxation in a fixed cell for the elastic constants, 4 runs (10 atoms, 3×3×3 k-mesh): from 32 s (4 steps) to 45 s (3 steps) on 16 vCPUs (AMD EPYC), summing to 2.5 min.", "r²SCAN single point for the elastic constants, 8 runs (10 atoms): from 5 s (3×3×3 k-mesh) to 22 s (6×6×6 k-mesh) on 4 vCPUs (AMD EPYC), summing to 1.7 min.", "Together these used 80 vCPU-minutes."]}}